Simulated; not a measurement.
{"formula": "LiFeO2", "space_group": "I4_1/amd", "property": "lattice thermal conductivity", "of": {"temperature_K": 600}, "method": {"name": "the phonons' Boltzmann equation with three-phonon, four-phonon and isotope scattering but none by spins, and wave-like tunnelling between branches, on forces from r²SCAN+U", "program": "The DFT code, phono3py 4.13 and FourPhonon 1.3, with our own scripts for the force constants", "known_error": "In our tests near 300 K, some in PBEsol, crystals that were too anharmonic for this method or had imaginary modes came out at 0.3 to 4 times the measured value."}, "notes": ["The crystal is taken as perfectly ordered, and any mixing of its elements on one kind of site, as in a solid solution, would usually lower the conductivity, and greatly if their masses differ widely.", "Wavevectors q are in the reciprocal axes of the conventional cell.", "The remaining notes are on the crystal's structure and ground state.", "In our tests on oxides, the gap in r²SCAN with a U missed measured ones by 0.5 eV on average, and was about as often too wide as too narrow.", "r²SCAN+U can choose the wrong magnetic order, or give one to a crystal that really has none."], "caution": "Some of these results are doubtful; see the notes after them.", "values": {"conductivity_W_per_m_K": null}, "structure": {"origin_choice": 2, "cell": {"a": 4.05, "c": 8.733}, "sites": [["Li", "4a", 0, 0.75, 0.125], ["Fe", "4b", 0, 0.25, 0.375], ["O", "8e", 0, 0.25, 0.1433]], "relaxed_in": "r²SCAN+U (U = 2.5 eV on Fe)", "starting_structure": "a calculated one from the Materials Project"}, "ground_state": {"method": "r²SCAN+U", "program": "dft", "energy_above_hull_meV_per_atom": 0, "magnetic_order": "antiferromagnetic"}, "notes_on_the_results": {"notes": ["The conductivity isn't settled, since at 600 K the calculated widths of its phonons are on average 18.0% of their frequencies, counting none as over 100%, and we trust this perturbation theory only up to 8%. Without four-phonon scattering, whose calculated rates are unsure once they are so high, the mean width would be 4.9%. The fitted force constants give no imaginary phonon.", "The solution itself came to 3.73 W/(m K), as a mean over directions. That and the figures below may be far off, and count as no values. In our tests, crystals that were too anharmonic mostly came out at 0.4 to 0.9 times their measured conductivities, but CuI at 4 times. The force constants were fitted to the forces in 48 randomly displaced supercells, with Born charges found by perturbation theory with PBEsol+U, on the crystal as relaxed in that, with a U of 3.5 eV on Fe.", "By direction, the solution came to 3.97 W/(m K) in the plane of a and b, and 3.24 along c.", "The forces are those of the antiferromagnetic state that was calculated, at 0 K. Its spins then have less symmetry than the crystal, so the fit averages the force constants over their domains, and misses the harmonic forces by 3.3%. Heat that the spins carry is left out, and so is their scattering of phonons. That scattering would lower the lattice's part, above all where the spins are disordered. In our test at 300 K, MnF₂, MnO and MnTe, and NiO and Fe₂O₃ with a U, came out at 0.7 to 1.4 times their measured conductivities, but Cr₂O₃ at 3.4 times.", "The heat capacity is 4.31 MJ/(m³ K). In displacements as large as classical thermal motion's, the cubic forces are 23% of the harmonic ones. The strongest bonds set that figure, which says little of a loosely held atom. Over all the modes, most of which carry little heat, the phonons' widths are on average 18.0% of their frequencies, and would be 4.9% without four-phonon scattering. Four-phonon collisions make 33% of the scattering of those that carry the heat.", "Half of the heat is carried by phonons below 68 cm⁻¹, and nine tenths below 335, in a spectrum that reaches 653. Half is carried by free paths of over 45 nm, in modes that hold 0.13% of the heat capacity. Half is carried by phonons that are faster than 4.7 km/s, and half by those that live longer than 9.9 ps. These medians follow whichever modes still carry the heat, so more scattering can raise them.", "By frequency, in steps of 50 cm⁻¹ from zero, the shares of the heat are 37, 31, 12, 2, 3, 2, 4, 3 and 2%, with 4% above 450. By branch, counted from the lowest at each wavevector, the first 6 carry 15, 60, 6, 1, 1 and 1%, and the other 18 together 16%.", "These are the 8 modes with the largest shares of the heat on this mesh of 1,210 wavevectors, each with its number of equivalent wavevectors, its frequency, speed and lifetime, and their joint share: branch 2 at q = (1/11, 0, 0), ×4, 40 cm⁻¹, 5.3 km/s, 59 ps, 19.9%; branch 2 at q = (1/11, 1/11, 0), ×4, 52 cm⁻¹, 4.8 km/s, 24 ps, 5.7%; branch 2 at q = (0, 0, 1/5), ×2, 37 cm⁻¹, 4.7 km/s, 37 ps, 5.2%; branch 1 at q = (0, 0, 1/5), ×2, 37 cm⁻¹, 4.7 km/s, 37 ps, 5.2%; branch 1 at q = (1/11, 0, 0), ×4, 37 cm⁻¹, 4.8 km/s, 17 ps, 5.0%; branch 2 at q = (1/11, 0, 1/5), ×8, 55 cm⁻¹, 5.0 km/s, 9.1 ps, 4.8%; branch 2 at q = (2/11, 0, 1/5), ×8, 86 cm⁻¹, 4.6 km/s, 13 ps, 4.6%; branch 2 at q = (2/11, 0, 0), ×4, 78 cm⁻¹, 4.7 km/s, 18 ps, 3.4%. The modes nearest Γ also stand for the longer waves that the mesh misses, so their shares, and those of the lowest frequencies, depend on the mesh. The four-phonon rates are sampled at random, so the lifetime and share of a mode that is scattered mostly that way can be far off.", "It would be 84% higher without four-phonon scattering, the same with one isotope of each element, and 1% higher by relaxation times. The rise without four-phonon scattering is more than those collisions' share suggests, partly since it rests on modes with little other scattering, which are sampled coarsely. Tunnelling between modes gives 23% of it, or 0.88 W/(m K), which is left out of the shares of the heat above. Our own correction for the longest sound waves, which phono3py's mesh samples poorly, gives 16% of the conductivity. In grains of 100 nm, whose walls scatter every phonon, it is 2.61 W/(m K), or 70% as much. That includes 0.88 W/(m K) of tunnelling, which was calculated again with the walls' scattering added to the modes' widths. Of the heat in those grains, tunnelling aside, half is carried below 102 cm⁻¹ and nine tenths below 399, and the lowest three branches carry 69%. With tunnelling, the conductivity within such a grain is 2.72 W/(m K) along a, 2.72 along b and 2.39 along c. Tunnelling isn't calculated again for the mean values without four-phonon scattering and with one isotope of each element, but is held at 0.88 W/(m K).", "By the fitted force constants, the lowest optical mode at Γ is 149 cm⁻¹, moving the atoms mostly along c, with 86% of its kinetic energy on Li and 14% on O; and the lowest mode of the waves that double the cell, at q = (1/2, 0, 1/2), is 116 cm⁻¹, moving the atoms mostly along c, with 64% of its kinetic energy on Fe, 19% on Li and 17% on O. A mode can be low because its atoms are heavy, so these shares needn't show which atom is held most loosely.", "At 600 K its phonons are strongly damped. Heat then also shifts their frequencies, which is left out, and can change the value by a third or more.", "A separate calculation of its harmonic spectrum, by frozen waves, found no imaginary mode at its own wavevectors."]}, "run_times": {"this_property": ["Drawing of randomly displaced supercells: 1 s on 4 vCPUs (AMD EPYC).", "r²SCAN+U single point, 52 runs (spin-polarised): from 10 s (64 atoms, 6 k-points) to 29 s (80 atoms, 9 k-points) on 16 vCPUs (AMD EPYC), summing to 15 min.", "PBEsol+U single point (16 atoms, 60 k-points, spin-polarised): 8 s on 4 vCPUs (AMD EPYC).", "PBEsol+U single point (16 atoms, 280 k-points, spin-polarised): 9 s on 16 vCPUs (AMD EPYC).", "PBEsol+U relaxation (16 atoms, 60 k-points, spin-polarised, 6 steps): 10 s on 16 vCPUs (AMD EPYC).", "PBEsol+U single point with band energies, 4 runs (16 atoms, 280 k-points, spin-polarised): from 9 s (bands at 45 k-points) to 14 s (bands at 121 k-points) on 16 vCPUs (AMD EPYC), summing to 42 s.", "PBEsol+U DFPT permittivity and Born charges with their ground state (16 atoms, 5×5×5 k-mesh, further k-points of its own for the field's response, spin-polarised): 21 s on 16 vCPUs (AMD EPYC).", "phono3py and FourPhonon, phonon Boltzmann transport with three-phonon scattering and randomly sampled four-phonon processes, after a fit of force constants to given forces (8 atoms, 1,210 three-phonon q-points): 2.4 min on 16 vCPUs (AMD EPYC).", "Together these used 5.1 vCPU-hours."]}}